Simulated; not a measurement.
{"formula": "InSb", "space_group": "F-43m", "property": "the optical frequencies, with the atoms that move in each", "method": {"name": "lattice dynamics at Γ, starting from the crystal as relaxed in AM05", "program": "VASP 6.6.1", "run_in": "AM05", "as_run": ["VASP calculated the vibrations at Γ from displacements in AM05, for the relaxed crystal."], "in_general": "The harmonic frequencies at the zone centre of the primitive cell are calculated in the ground state's own method and magnetic order, for a metal or an insulator. They leave out the longitudinal shift, anharmonicity and the rest of the zone, so they can't show that a crystal is stable. Against 15 or more crystals' measurements, r²SCAN's and HSE06's highest frequency was typically 2 or 3% off, more if soft. Our DFT code gives the force constants, or VASP the forces on displaced atoms, from which our own scripts take them. The scripts impose the crystal's symmetry and the acoustic sum rule, and find the modes."}, "notes": ["VASP calculated the vibrations at Γ from displacements in AM05, for the relaxed crystal."], "structure": {"cell": {"a": 6.539}, "sites": [["In", "4a", 0, 0, 0], ["Sb", "4c", 0.25, 0.25, 0.25]], "relaxed_in": "AM05", "starting_structure": "a measured one from the Crystallography Open Database"}, "values": {"lowest_optical_vibration_at_Γ_in_cm⁻¹": 171, "highest_vibration_at_Γ_without_the_longitudinal_shift_in_cm⁻¹": 171}, "notes_on_the_results": {"notes": ["Optical vibrations at Γ in cm⁻¹: 171 (×3). Its kinetic energy is 51% In and 49% Sb.", "Each element's frequency in cm⁻¹, if one of its atoms moved in every primitive cell, all in step, with the other atoms held, as a root mean square over sites and directions: In 123 and Sb 119. The root mean square of all the frequencies at Γ, with the three acoustic ones as zero, is 121 cm⁻¹."]}, "run_times": {"this_calculation": ["VASP, AM05 forces in one displaced cell for Γ phonons, 2 runs (2 atoms, 14×14×14 k-mesh): 52 s each on 16 vCPUs (Intel Xeon)."]}}